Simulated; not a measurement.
{"formula": "LaCo2Si", "space_group": "Cmcm", "property": "electric field gradients and quadrupole couplings", "method": {"name": "r²SCAN", "program": "dft", "known_error": "In our tests on 74 crystals, none a known magnet or with a U, 83 quadrupole couplings lay typically 10% from the measured ones, but small ones can be far off, and in four salts with nearly degenerate d orbitals Fe's Mössbauer splittings were mostly 1.6 to 3 times too large."}, "notes": ["The gradients are for atoms at rest. Vzz is the tensor's principal value of largest size. A coupling is the size of eQVzz/h, for the isotope's tabulated quadrupole moment Q (Stone, IAEA, INDC(NDS)-0833, 2021). A site's number counts its element's sites in the structure's order.", "The gradients are those of the magnetic state, whose order, uneven filling of the orbitals or slight distortion can give a site a gradient or an asymmetry that the structure's symmetry forbids. Where it makes a site's atoms differ, the largest is given. An NQR line leaves out the hyperfine field of that order, which would split it.", "The remaining notes are on the crystal's structure and ground state.", "r²SCAN puts the magnetic metals Cr, Fe and Co too low in energy beside many of their compounds, so one that has been made can seem unstable, most of all where that element is among its competing phases.", "r²SCAN can give a metal moments that are too large, or that the real one lacks, and can choose the wrong order."], "caution": "Some of these results are doubtful; see the notes after them.", "values": {"sites": {"La": {"Vzz_1e21_V_per_m2": 3.58, "asymmetry": 0.93, "isotope": "139La", "quadrupole_coupling_size_MHz": 17.8, "highest_NQR_line_MHz": 3.47}, "Co1": {"Vzz_1e21_V_per_m2": -4.17, "asymmetry": 0.3, "Vzz_axis": "along b (towards a neighbouring Si)", "isotope": "59Co", "quadrupole_coupling_size_MHz": 42.4, "highest_NQR_line_MHz": 9.0}, "Co2": {"Vzz_1e21_V_per_m2": -1.38, "asymmetry": 0.77, "Vzz_axis": "along b", "isotope": "59Co", "quadrupole_coupling_size_MHz": 14.0, "highest_NQR_line_MHz": 2.82}, "Si": {"Vzz_1e21_V_per_m2": 0.66, "asymmetry": 0.11}}}, "structure": {"cell": {"a": 4.138, "b": 16.53, "c": 4.009}, "sites": [["La", "4c", 0, 0.1037, 0.25], ["Co", "4c", 0, 0.4657, 0.25], ["Co", "4c", 0, 0.752, 0.25], ["Si", "4c", 0, 0.3149, 0.25]], "relaxed_in": "r²SCAN", "starting_structure": "a guess, made by putting other elements into a known structure and scaling its cell"}, "ground_state": {"method": "r²SCAN", "program": "dft", "energy_above_hull_meV_per_atom": 90, "magnetic_order": "ferrimagnetic"}, "notes_on_the_results": {"notes": ["By Löwdin's projections, Co1's d orbitals hold 7.86 electrons, and dxy + dx²−y² − (dxz + dyz)/2 − dz² is 0.00, with z along the axis of Vzz; Co2's d orbitals hold 7.98 electrons, and dxy + dx²−y² − (dxz + dyz)/2 − dz² is −0.21, with z along the axis of Vzz. These counts move charge from anions to cations, so they compare only between sites with like neighbours, and to about 0.03 electron. A positive imbalance makes Vzz more positive, but uneven p orbitals, which aren't counted, often outweigh it.", "At La and Si, a coarser mesh of k-points may change the gradient by up to a quarter, or by 0.04 × 10²¹ V/m² where it is small.", "Where the asymmetry is near 1, Vzz's sign and axis say little."]}, "run_times": {"this_property": ["r²SCAN single point with electric field gradients, 2 runs (8 atoms, spin-polarised): 31 s (1,404 k-points) and 3.3 min (2,940 k-points) on 16 vCPUs.", "r²SCAN single point (8 atoms, 630 k-points, spin-polarised): 27 s on 16 vCPUs (AMD EPYC).", "Together these used 69 vCPU-minutes."]}}